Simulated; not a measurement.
{"formula": "Sm2O2(CN2)", "space_group": "P-3m1", "property": "point defect", "of": {"defect": "interstitial H"}, "method": {"name": "DD-RSH-CAM supercell at one k-point, with the atoms held where r²SCAN left them after a search in PBEsol, and corrected for its size", "program": "VASP 6.6.1, with our DFT code for the band gap and the permittivities, and pydefect 0.10.1 for the correction", "known_error": "Hydrogen's levels were 0.13 eV from measured ones on average in eight semiconductors, though in wide gaps it came out deep where a shallow state is also seen."}, "notes": ["Charges from +1 to −1 were calculated, in a supercell of 63 atoms whose images lie 10.6 Å apart. There, at one mean-value k-point, away from Γ, VASP relaxed eleven defect structures with PBEsol, and then, with r²SCAN, the best at each charge that the defect held. A relaxation stops, often at its first step in the second functional, once it is predicted to gain under 4 meV more in the first or 8 meV in the second, and that gain is counted. One that runs out of steps may have up to 50 meV left. The size correction (after Kumagai and Oba) uses a static permittivity of 10.5 to 12.1 by axis.", "Only its likeliest places were calculated, so a lower one may have been missed. Only the nearest neighbours are listed, so longer bonds may be left out.", "In our tests on nine oxides of Zn, Cd or main-group metals, DD-RSH-CAM's gap was always wider than the measured one, by 0.7 eV on average. So this gap may be too wide, and levels may lie nearer one edge or both than is given.", "The remaining notes are on the crystal's structure and ground state.", "Sm is calculated as trivalent, with its 4f electrons held in the core, so their moment and levels are left out. Its PAW file is pslibrary's, regenerated with an added f projector that was set by agreement with VASP.", "Sm's empty 4f level may really lie below the conduction band, and narrow the gap.", "The gap in r²SCAN is usually too narrow, unless a real 4f level lies inside it."], "values": {"host_band_gap_eV": 6.1, "stable_charges": [1, -1], "transition_levels": [{"charges": "+1/-1", "above_valence_band_eV": 3.64, "below_conduction_band_eV": 2.46}]}, "structure": {"cell": {"a": 3.828, "c": 8.269}, "sites": [["Sm", "2d", "1/3", "2/3", 0.3207], ["C", "1a", 0, 0, 0], ["O", "2d", "1/3", "2/3", 0.6031], ["N", "2c", 0, 0, 0.1485]], "relaxed_in": "r²SCAN", "starting_structure": "a calculated one from the Materials Project"}, "ground_state": {"method": "r²SCAN", "program": "our DFT code", "energy_above_hull_meV_per_atom": 0, "magnetic_order_without_4f_moments": "none"}, "notes_on_the_results": {"notes": ["VASP then ran DD-RSH-CAM on three of the defect's structures and on the perfect cell, with the atoms held. Those are the states that were stable in r²SCAN or might become so, and the hybrid hasn't tested any other charge. The valence-band top is the perfect cell's highest level, moved by r²SCAN's step from its k-point to the true top, and the gap of 6.1 eV is DD-RSH-CAM's by our DFT code. The 4f electrons of Sm are held in the core, so any band edge, level or trapping that they would bring is left out. DD-RSH-CAM's share of exact exchange falls from 100% at short range to 26% at long range, which is the inverse of the crystal's electronic permittivity, and is half way between at 0.4 Å.", "As the Fermi level rises through the gap, the defect's charge goes from +1 to −1. (+1/−1) lies 3.64 eV above the valence-band top and 2.46 eV below the conduction-band bottom. It takes more than one electron at once (negative U), and there the charge 0 lies 1.37 eV higher.", "Counting from the valence-band top, the study from r²SCAN's energies, in HSE06's gap of 5.0 eV, has (+1/−1) at 2.76 eV. That puts (+1/−1) 2.28 eV below HSE06's conduction-band bottom.", "At a charge of +1, it has 1 O at 0.98 Å. At a charge of −1, it has 6 O at 2.46 Å, 6 Sm at 2.59 Å and 2 N at 2.90 Å."]}, "run_times": {"this_property": ["Our DFT code, r²SCAN DFPT permittivity and Born charges with their ground state (7 atoms, 108 k-points, 144-point k-mesh for the field's response in a reduced basis, 400-point k-mesh for the sum of the electric susceptibility): 72 s on 4 vCPUs (AMD EPYC).", "Our DFT code, RPA@r²SCAN dielectric matrix at one q-point with its ground state (7 atoms, 4 k-points, 942 empty bands, 150 eV screening cutoff): 7 s on 16 vCPUs (Intel Xeon).", "Our DFT code, DD-RSH-CAM single point (7 atoms, 75 k-points): 18 s on 16 vCPUs (Intel Xeon).", "Our DFT code, DD-RSH-CAM's screened stand-in single point with band energies (7 atoms, 75 k-points, bands at 2 k-points): 17 s on 16 vCPUs (AMD EPYC).", "Our DFT code, r²SCAN single point (7 atoms, 108 k-points): 4 s on 4 vCPUs (Intel Xeon).", "Our DFT code, HSE06 single point with band energies (7 atoms, 75 k-points, bands at 2 k-points): 15 s on 16 vCPUs (Intel Xeon).", "Our DFT code, r²SCAN single point with band energies (7 atoms, 243 k-points, bands at 4 k-points): 6 s on 4 vCPUs (Intel Xeon).", "Our DFT code, r²SCAN DFPT Γ-point phonons, permittivity and Born charges with their ground state (7 atoms, 108 k-points, 144-point k-mesh for the field's response in a reduced basis, 400-point k-mesh for the sum of the electric susceptibility): 2.1 min on 4 vCPUs (AMD EPYC).", "pydefect, finite-size charge corrections, 15 runs: 2 to 3 s each on 4 vCPUs, summing to 32 s.", "Its runs, timed or not, include those on the perfect crystal, and the semilocal search for the defect's structures."]}}